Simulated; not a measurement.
{"fragment": "AlCl2I", "formula": "AlCl2I", "face": "RhAl(110)", "about": "Part of a network of reactions for the thermal atomic layer deposition of RhAl on itself. The slab was cut from the crystal at rev-vdW-DF2's lattice (a = 2.990 Å), and is 6.4 Å thick, with its lowest 50% of atoms held and Al and Rh outermost. In rev-vdW-DF2 it had the lowest surface energy of 8 endings of 5 low-index faces that aren't polar, each in its smallest cell, at chemical potentials midway between those of the film's equilibria with its two neighbouring solids. In rev-vdW-DF2's tests of this slab with Cl, CO and an adatom, a finer k-mesh than the energies' moved an energy of adsorption by up to 0.04 eV (2.3%), a wider cell (where the site was the same) by 0.009 eV (0.5%), and more held layers by 0.06 eV (3.7%), where the percentages are of those energies' mean size.", "method": "Plane-wave PAW DFT. rev-vdW-DF2 made the structures and vibrations, from starts that learned potentials proposed, and r²SCAN+rVV10, optB88-vdW and RPBE are single points on those structures. optB88-vdW is close kin to rev-vdW-DF2, so their agreement shows little, and RPBE has no dispersion, so it binds large fragments too weakly. A star marks what is adsorbed. Each fragment is alone in its cell on a clean face, where a film that grows is crowded and rough. Energies are electronic, with no zero-point energy unless they say so. The slab is Al32Rh32, with its lowest 32 atoms held, in a cell of 1.01 nm² by 22.5 Å, with a dipole correction. Its k-mesh is 2×2 shifted for structures and 3×3 for energies, which are extrapolated from a Gaussian smearing of 0.2 eV. Each energy had a search for lower electronic states. rev-vdW-DF2's also tested for a magnet, and the other methods have spin only where it found one. Free molecules and solids were relaxed in rev-vdW-DF2 too, in cells and meshes of their own, and each method has one cutoff for them and the slab. Atoms count as bonded within 1.22 times the sum of their covalent radii plus 0.1 Å, and hollows of different stacking aren't told apart. Wavenumbers are with the slab held still, so by the reduced mass the stretch of a bond to one of its atoms is too low, by up to about half where that atom is much the lighter.", "search": "The learned potential PET-MAD relaxed 112 starts, which were made by docking it at random sites. It then tried 64 changes to the lowest. Another learned potential relaxed 144 more starts. DFT relaxed 7 of the proposed structures.", "known_errors": ["Against 9 binding energies of H, O and small molecules on Ru, Rh and Ir, derived from measurements, the mean absolute error was 0.33 eV (29% of the mean size) in rev-vdW-DF2, 0.49 (43%) in r²SCAN+rVV10, 0.33 (29%) in optB88-vdW and 0.29 (25%) in RPBE. In rev-vdW-DF2, all of them were too strong. RPBE's error is mostly that of NH₃ and two alkanes, which it binds too weakly or not at all. In rev-vdW-DF2, 7 differences between them of over 0.2 eV (0.61 on average) were 25% off, and 100% had the right sign. So rev-vdW-DF2 missed our pass mark (0.2 eV and 25%, with differences under 50% off and 85% right in sign). Trends between faces are barely tested. No measured case had a halogen, a precursor or a large ligand, or was on Mo or a compound.", "In all 26 whole reactions that were checked against tabulated enthalpies (of metal halides, carbonyls and RuO₄), all four methods put the way from the gaseous precursor to the film too far uphill, by a mean 1.6 to 1.9 eV a molecule (47% to 57% of the mean size). Their spread doesn't show this error, and how it's shared among the steps is unknown.", "A random 75 early fragments were searched again, about three times as hard and from another seed. In rev-vdW-DF2 that found a state over 0.1 eV lower (3% of a mean formation energy) in 6 of them, by at most 0.8 eV. The larger ones among them had had about 50 to 65 starts on PET-MAD, where later ones have 112."], "first_starts_that_became_something_else_on_PET-MAD": {"AlCl2* + I*": 80, "AlCl* + Cl* + I*": 4, "AlClI* + Cl*": 1}, "adsorption_energy_eV": {"reaction": "AlCl2I(g) → AlCl2I*", "rev-vdW-DF2": -2.41, "r²SCAN+rVV10": -2.66, "optB88-vdW": -2.37, "RPBE": -1.26, "range": "1.40 eV, 64% of their mean size (0.29 eV without RPBE)", "signs": "agree"}, "formation_energy_eV": {"reaction": "Al(solid) + 2 HCl(g) + HI(g) → AlCl2I* + 1.5 H2(g)", "rev-vdW-DF2": -5.31, "r²SCAN+rVV10": -5.68, "optB88-vdW": -5.53, "RPBE": -4.07, "range": "1.61 eV, 31% of their mean size (0.37 eV without RPBE)", "signs": "agree"}, "desorption": {"about": "Whole, by detailed balance with an ideal gas, assuming that every collision sticks with no barrier, on 15 sites a nm². It may react sooner. The adsorbate's atoms vibrate harmonically on a rigid slab, with imaginary modes and those under 50 cm⁻¹ raised to that, which understates the entropy of what is loosely bound.", "°C": [200, 300, 400], "rev-vdW-DF2_zero_point_change_on_adsorbing_eV": 0.0, "free_energy_of_adsorption_at_10_Pa_eV": {"rev-vdW-DF2": [-1.1, -0.84, -0.59], "r²SCAN+rVV10": [-1.36, -1.1, -0.85], "optB88-vdW": [-1.06, -0.8, -0.55], "RPBE": [0.04, 0.3, 0.55]}, "log10_rate_constant_per_s": {"rev-vdW-DF2": [-8.0, -3.7, -0.8], "r²SCAN+rVV10": [-10.7, -6.0, -2.7], "optB88-vdW": [-7.6, -3.4, -0.5], "RPBE": [4.2, 6.3, 7.8], "range": [14.9, 12.3, 10.5], "range_without_RPBE": [3.1, 2.6, 2.2]}}, "in_rev-vdW-DF2": {"bonded": "Al to 1 Al and 1 Rh; Cl to 1 Al and 1 Rh; I to 1 Rh", "bonds_to_the_slab_Å": {"Al1–Rh(s)": [2.4], "Al1–Al(s)": [2.98], "Cl2–Al(s)": [2.52], "Cl2–Rh(s)": [2.73], "I4–Rh(s)": [2.77]}, "own_bonds_Å": {"Al1–Cl2": 2.48, "Al1–Cl3": 2.12, "Al1–I4": 2.73}, "bader_charge_e": 0.02, "bader_charges_e": {"Al1": 2.03, "Cl2": -0.75, "Cl3": -0.81, "I4": -0.46}, "work_function_eV": {"clean": 5.05, "with_it": 5.43}, "d_band_centre_of_the_bonded_atoms_when_clean_eV": -1.61, "largest_move_of_a_slab_atom_Å": 0.1, "wavenumbers_cm-1": "29 31 45 70 93 96 119 123 168 218 260 522", "poses_and_their_eV_above_it_on_the_structures_mesh": [["Al to 1 Al and 1 Rh; Cl to 1 Al; I to 1 Rh", -0.01], ["Al to 1 Al and 1 Rh; Cl to 1 Al and 1 Rh; I to 1 Rh", 0.0]], "structure_Å": "Al1 0.00 0.00 2.16; Cl2 -1.74 1.77 2.16; Cl3 -0.39 -1.05 3.95; I4 2.00 1.77 2.69; Al(s) -0.59 1.87 -0.09; Rh(s) 0.26 -0.59 -0.15; Rh(s) -3.20 1.90 -0.14; Rh(s) 1.99 1.86 -0.09"}, "doubts": ["Some of these results are doubtful; see the notes after them."], "notes_on_the_results": {"doubts": ["It has a pose 0.44 eV lower in rev-vdW-DF2 that counts as broken, though its Al–I distance is only 3.53 Å, so its energy depends on where a bond is taken to end.", "In DFT 2 of its 7 starts didn't stay whole, and the lowest of those became AlCl2* + I*, so this minimum may be a high and short-lived one, whose energy is no guide to how strongly the face binds it."]}, "run_times": ["a search for a fragment's poses with the learned potential PET-MAD (68 atoms): 392 s on 16 vCPUs (Intel Xeon).", "relaxations with a learned potential, and not DFT (68 atoms): 16 s on one shared H100.", "rev-vdW-DF2 relaxation of a slab, 8 runs (64 to 68 atoms): 21 to 109 s each on 16 vCPUs (AMD EPYC, Intel Xeon).", "rev-vdW-DF2 single point on a slab, with a search for lower electronic states, 4 runs (64 to 68 atoms): 12 to 150 s each on 16 vCPUs (AMD EPYC).", "r²SCAN+rVV10 single point on a slab, with a search for lower electronic states, 2 runs (64 to 68 atoms): 55 to 75 s each on 16 vCPUs (AMD EPYC).", "optB88-vdW single point on a slab, with a search for lower electronic states, 2 runs (64 to 68 atoms): 19 to 157 s each on 16 vCPUs (AMD EPYC, Intel Xeon).", "RPBE single point on a slab, with a search for lower electronic states, 2 runs (64 to 68 atoms): 16 to 40 s each on 16 vCPUs (AMD EPYC, Intel Xeon).", "rev-vdW-DF2 force constants of an adsorbate by finite differences in the DFT code (68 atoms): 686 s on 16 vCPUs (Intel Xeon)."]}